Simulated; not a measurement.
{"formula": "PbCu2O2", "space_group": "C2/c", "property": "spin–orbit splittings at the band edges", "method": {"name": "r²SCAN with spin–orbit coupling", "program": "dft", "known_error": "In our tests on 11 semiconductors with no atom heavier than tellurium, r²SCAN's split-off energies were typically 5% under the measured ones (in Carrier and Wei, arXiv:cond-mat/0403409), while its gaps are usually too narrow, and its spin splittings have had only one test against measurement (Sakano et al., arXiv:1205.3005)."}, "notes": ["The bands, and so the gap, were made self-consistent with spin–orbit coupling, with no atom moved.", "The crystal has an inversion, which with time reversal keeps every level twofold, so no band's spins are split.", "Coordinates of k are in the reciprocal axes of the conventional cell.", "The remaining notes are on the crystal's structure and ground state.", "r²SCAN binds monovalent Cu in oxides too weakly against divalent Cu and the metal, by about 0.1 eV for each Cu atom in our test against measurement. So it makes Cu₂O unstable against CuO and Cu, though the real one is stable.", "r²SCAN puts Cu's and Ag's filled d levels too high, so such a compound's gap is typically 0.8 to 1.5 eV too narrow, and can close.", "With spin–orbit coupling a gap in r²SCAN is usually too narrow, so it needn't be nearer the real one than the gap without."], "values": {"r²SCAN_gap_without_the_coupling_eV": 0.85, "r²SCAN_gap_with_the_coupling_eV": 0.75, "valence_top_at": "zone-boundary point k = (0.5, 0.5, −0.5)", "conduction_bottom_at": "zone-boundary point k = (0, 1, 0)", "valence_spin_splitting_meV": 0, "valence_spin_splitting_coefficient_α_eV_Å": 0, "conduction_spin_splitting_meV": 0, "conduction_spin_splitting_coefficient_α_eV_Å": 0}, "measured": ["Measured: band gap 1.7 eV (powder, optical measurement)."], "structure": {"cell": {"a": 8.125, "b": 8.349, "c": 6.013, "beta": 132.51}, "sites": [["Pb", "4e", 0, 0.3769, 0.25], ["Cu", "4a", 0, 0, 0], ["Cu", "4c", 0.25, 0.25, 0], ["O", "8f", 0.1709, 0.1803, 0.2074]], "relaxed_in": "r²SCAN", "starting_structure": "a measured one from the Crystallography Open Database"}, "ground_state": {"method": "r²SCAN", "program": "dft", "energy_above_hull_meV_per_atom": 15, "magnetic_order": "none"}, "notes_on_the_results": {"notes": ["Without the coupling, neither edge is a threefold level that lies clear of the other bands, so no split-off energy is given."]}, "run_times": {"this_property": ["r²SCAN+SOC single point with band energies (10 atoms, 5×5×5 k-mesh, with a search for the band edges over many further k-points): 15 s on 16 vCPUs (AMD EPYC)."]}}